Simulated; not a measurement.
{"formula": "Ni12SiSb3", "space_group": "P4/mmm", "property": "orbital make-up of the electronic states", "method": {"name": "r²SCAN, with Löwdin's projections of the states", "program": "our DFT code", "known_error": "In our tests on 61 crystals, our DFT code and VASP agreed within 0.05 eV on a centre and 1 point on a share nine times in ten, but another choice of orbitals often changes a share by 10 to 60% of itself, and typically moves a centre by 0.1 eV, or by 0.3 for an early metal's d and 0.7 for a metal's p."}, "notes": ["Our DFT code projects the states on free atoms' orbitals, made orthogonal by Löwdin's method, and our own script averages over energy, so counts and shares are approximate.", "A shell's centre is the mean energy of the middle 80% of its filled states, over all its element's atoms, and its marks are the means around their 10% and 90% points. Its count includes its share of the bonds, so a formally empty shell has one too.", "Energies are from the Fermi level, and states are counted down to −12 eV, or −17 for Si 3p, Sb 5s and Sb 5p. A shell may have gaps between its marks, so its centre is a mean and needn't be a level. Weight in a distant band can pull a mark far out, and the centre too.", "Densities of states are of both spins, and are converged to about 5%, except beside narrow peaks and in dips. Those at the Fermi level are averaged over about 0.1 eV, so beside a steep edge they take in its tail.", "The rest of the states lies in shells that aren't named, such as most elements' outer s, or in no orbital, as between the atoms. Most metals' empty p shells aren't projected on, so their neighbours' counts and shares take in part of that weight.", "These states are calculated without spin–orbit coupling, which would split Sb 5p."], "values": {"filled_shells": {"Ni 3d": {"electrons_per_atom": 8.9, "centre_eV": -2.14, "lower_mark_eV": -4.1, "upper_mark_eV": -0.8}, "Si 3p": {"electrons_per_atom": 3.0, "centre_eV": -5.12, "lower_mark_eV": -7.5, "upper_mark_eV": -2.5}, "Sb 5s": {"electrons_per_atom": 1.6, "centre_eV": -11.16, "lower_mark_eV": -12.9, "upper_mark_eV": -4.6}, "Sb 5p": {"electrons_per_atom": 3.5, "centre_eV": -5.58, "lower_mark_eV": -7.8, "upper_mark_eV": -2.6}}, "states_at_the_fermi_level_per_eV_per_atom": 0.77, "mean_states_per_eV_per_atom_in_ranges_from_the_fermi_level": {"−1.5 to 0 eV": 1.53, "−0.3 to 0 eV": 0.56, "0 to 0.3 eV": 0.83, "0 to 1.5 eV": 0.48}, "shares_at_the_fermi_level_percent": {"Ni 3d": 79, "Sb 5p": 14, "Si 3p": 2, "Sb 5s": 1, "the rest": 5}, "states_at_the_fermi_level_per_eV_per_atom_of_its_element": {"Ni 3d": 0.81, "Si 3p": 0.24, "Sb 5s": 0.021, "Sb 5p": 0.57}}, "structure": {"cell": {"a": 3.646, "c": 14.479}, "sites": [["Ni", "1a", 0, 0, 0], ["Ni", "1b", 0, 0, 0.5], ["Ni", "2g", 0, 0, 0.2421], ["Ni", "4i", 0, 0.5, 0.1117], ["Ni", "4i", 0, 0.5, 0.3712], ["Si", "1c", 0.5, 0.5, 0], ["Sb", "1d", 0.5, 0.5, 0.5], ["Sb", "2h", 0.5, 0.5, 0.2417]], "relaxed_in": "r²SCAN", "starting_structure": "a calculated one from the Alexandria database"}, "ground_state": {"method": "r²SCAN", "program": "our DFT code", "energy_above_hull_meV_per_atom": 41, "magnetic_order": "none"}, "notes_on_the_results": {"notes": ["Within 1.5 eV of the Fermi level the density of states, per eV and atom and averaged over about 0.1 eV, is highest (3.66) at the lower end of that range. Within 1.5 eV of the Fermi level it is lowest (0.28) at the upper end of that range."]}, "run_times": {"this_property": ["Our DFT code, r²SCAN single point with density of states (16 atoms, 300 k-points, 1,620-point k-mesh for the density of states): 34 s on 16 vCPUs (AMD EPYC)."]}}